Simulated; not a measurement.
{"series": "A film of a tetragonal (P4mm) perovskite-type crystal (001), 17 cation planes thick, ending in BO₂, at the polar bulk's lattice, between SrO-ended SrRuO₃(001) electrodes, with Al in place of all the outermost cations at the top face", "what_changes": "the film", "about": "These values are gathered from the members' own records, and the series may have further members that aren't given here. A pair of members is compared in the methods that have both. The methods disagree on it if two put it in opposite orders, each by more than any stated margin, and it's otherwise too close to tell if one is within that margin. Signs are counted likewise. A percentage is null where the mean size is within the margin. Agreement between methods doesn't show that they're right.", "quantities": [{"quantity": "the electron barrier at the top electrode, with the polarisation pointing towards it, with HSE06's band edges, in eV", "methods_and_checks": ["Each is a shorted, periodic stack at 0 K, relaxed in r²SCAN+rVV10 in VASP from one domain, with interfaces that the learned potential PET-MAD proposed. The other methods are single points on that structure. The electrodes are strained onto the film, by amounts and in cells that can differ between members. An alloy is one ordered arrangement. A stack with an electrode of pure Fe, Co or Ni has collinear spin, and any other has no spin, even if it's magnetic. A barrier is the distance from the Fermi level to the film's band edge, extrapolated to its outermost cations along the straight line of the electrostatic potential at its middle's atoms, whose slope is the field. In a polar (001) fluorite that line is fitted with a tail from each face, which falls to 31% a plane, so its field is the one that the middle would have without the faces' distortions. The values with HSE06's edges are r²SCAN+rVV10's, moved by HSE06's shift of the edge in the film's bulk, so for one bulk their changes are r²SCAN+rVV10's own. These ideal interfaces miss our marks against measured ones, which are rough, oxidised and full of defects. Our 52 barriers with HSE06's edges are a mean of 0.6 eV (28%) off, counting three that we couldn't calculate as wholly wrong, and their changes between electrodes 0.47 eV (94%), with 71% of signs right. In GaN the Fermi level always came out too near the valence band, by up to 1.2 eV. In our own tests, HSE06 in the whole stack differed from its edges alone by a mean of 0.15 eV, and by up to 0.7 (25%). An electrode twice as thick moved two stacks' barriers by up to 0.07 eV (3%), and Quantum ESPRESSO matched VASP's PBEsol barriers to a mean of 0.01 eV (under 1%). Faces of nearly the same energy can have very different barriers, and the search can miss a lower one. Between HfO₂, Hf₀.₅Zr₀.₅O₂ and ZrO₂ on one electrode, beyond the usual shift between those films, 30% of the barriers differed by over 0.25 eV (14% of their mean), and the worst by 2.5 eV, which can reverse the change on switching. So such a difference may come from the face that was found, and not from the film or electrode."], "members": [{"member": "BaTiO₃", "note": "Its cell has 16 Å², with an electrode strained by up to 1%. Polarised downwards: Its polarisation reversed. It has doubts on spin and a band edge that may pin a lower method.", "HSE06's edges on r²SCAN+rVV10's line-up": 1.73}, {"member": "PbTiO₃", "note": "Its cell has 15 Å², with an electrode strained by up to 1%. Polarised downwards: Its polarisation reversed. The film is reconstructed at both faces, which can move a barrier by several tenths of an eV. It has doubts on spin and carriers that may spill into the film in r²SCAN+rVV10. ", "HSE06's edges on r²SCAN+rVV10's line-up": 1.64}]}, {"quantity": "the electron barrier at the top electrode, with the polarisation pointing towards it, in eV", "methods_and_checks": ["Each is a shorted, periodic stack at 0 K, relaxed in r²SCAN+rVV10 in VASP from one domain, with interfaces that the learned potential PET-MAD proposed. The other methods are single points on that structure. The electrodes are strained onto the film, by amounts and in cells that can differ between members. An alloy is one ordered arrangement. A stack with an electrode of pure Fe, Co or Ni has collinear spin, and any other has no spin, even if it's magnetic. A barrier is the distance from the Fermi level to the film's band edge, extrapolated to its outermost cations along the straight line of the electrostatic potential at its middle's atoms, whose slope is the field. In a polar (001) fluorite that line is fitted with a tail from each face, which falls to 31% a plane, so its field is the one that the middle would have without the faces' distortions. These ideal interfaces miss our marks against measured ones, which are rough, oxidised and full of defects. Our 52 barriers with HSE06's edges are a mean of 0.6 eV (28%) off, counting three that we couldn't calculate as wholly wrong, and their changes between electrodes 0.47 eV (94%), with 71% of signs right. In GaN the Fermi level always came out too near the valence band, by up to 1.2 eV. In our own tests, HSE06 in the whole stack differed from its edges alone by a mean of 0.15 eV, and by up to 0.7 (25%). An electrode twice as thick moved two stacks' barriers by up to 0.07 eV (3%), and Quantum ESPRESSO matched VASP's PBEsol barriers to a mean of 0.01 eV (under 1%). Faces of nearly the same energy can have very different barriers, and the search can miss a lower one. Between HfO₂, Hf₀.₅Zr₀.₅O₂ and ZrO₂ on one electrode, beyond the usual shift between those films, 30% of the barriers differed by over 0.25 eV (14% of their mean), and the worst by 2.5 eV, which can reverse the change on switching. So such a difference may come from the face that was found, and not from the film or electrode."], "members": [{"member": "BaTiO₃", "note": "Its cell has 16 Å², with an electrode strained by up to 1%. Polarised downwards: Its polarisation reversed. It has doubts on spin and a band edge that may pin a lower method.", "r²SCAN+rVV10": 1.34, "PBEsol": 0.97, "LDA": 0.91, "RPBE": 1.04, "TASK": 1.66}, {"member": "PbTiO₃", "note": "Its cell has 15 Å², with an electrode strained by up to 1%. Polarised downwards: Its polarisation reversed. The film is reconstructed at both faces, which can move a barrier by several tenths of an eV. It has doubts on spin and carriers that may spill into the film in r²SCAN+rVV10. ", "r²SCAN+rVV10": 1.11, "PBEsol": 0.75, "LDA": 0.69, "RPBE": 0.8, "TASK": 1.31}], "agreement": {"margin": 0.05, "all methods": {"on_each_member's_sign": {"agree": 2, "disagree": 0}, "on_each_pair's_order": {"agree": 1, "disagree": 0}}, "PBEsol against r²SCAN+rVV10": {"on_each_member's_sign": {"agree": 2, "disagree": 0}, "on_each_pair's_order": {"agree": 1, "disagree": 0}, "mean_difference": -0.365, "mean_absolute_difference_as_percent_of_the_mean_size": 29.8, "mean_absolute_difference_in_changes_between_members_as_percent_of_their_mean_size": 4.3}, "LDA against r²SCAN+rVV10": {"on_each_member's_sign": {"agree": 2, "disagree": 0}, "on_each_pair's_order": {"agree": 1, "disagree": 0}, "mean_difference": -0.425, "mean_absolute_difference_as_percent_of_the_mean_size": 34.7, "mean_absolute_difference_in_changes_between_members_as_percent_of_their_mean_size": 4.3}, "RPBE against r²SCAN+rVV10": {"on_each_member's_sign": {"agree": 2, "disagree": 0}, "on_each_pair's_order": {"agree": 1, "disagree": 0}, "mean_difference": -0.305, "mean_absolute_difference_as_percent_of_the_mean_size": 24.9, "mean_absolute_difference_in_changes_between_members_as_percent_of_their_mean_size": 4.3}, "TASK against r²SCAN+rVV10": {"on_each_member's_sign": {"agree": 2, "disagree": 0}, "on_each_pair's_order": {"agree": 1, "disagree": 0}, "mean_difference": 0.26, "mean_absolute_difference_as_percent_of_the_mean_size": 21.2, "mean_absolute_difference_in_changes_between_members_as_percent_of_their_mean_size": 52.2}}}, {"quantity": "the upward polarisation in the film's middle, as a share of the bulk's at the same strain, after relaxing from the upward state", "methods_and_checks": ["Each is a shorted, periodic stack at 0 K, relaxed in r²SCAN+rVV10 in VASP from one domain, with interfaces that the learned potential PET-MAD proposed. The other methods are single points on that structure. The electrodes are strained onto the film, by amounts and in cells that can differ between members. An alloy is one ordered arrangement. A stack with an electrode of pure Fe, Co or Ni has collinear spin, and any other has no spin, even if it's magnetic. The barriers' changes on switching also miss our mark. Eight are a mean of 0.7 eV (130%) from measured ones, which is worse than guessing no change. SrRuO₃'s screening length on BaTiO₃ is 2.1 and 3.4 times two measured ones. An electrode twice as thick moved two stacks' changes by 0.05 eV (14 and 10%). Faces of nearly the same energy can have very different barriers, and the search can miss a lower one. Between HfO₂, Hf₀.₅Zr₀.₅O₂ and ZrO₂ on one electrode, beyond the usual shift between those films, 30% of the barriers differed by over 0.25 eV (14% of their mean), and the worst by 2.5 eV, which can reverse the change on switching. So such a difference may come from the face that was found, and not from the film or electrode."], "members": [{"member": "BaTiO₃", "note": "Its cell has 16 Å², with an electrode strained by up to 1%. Polarised downwards: Its polarisation reversed. It has doubts on spin and a band edge that may pin a lower method.", "r²SCAN+rVV10": 1.0}, {"member": "PbTiO₃", "note": "Its cell has 15 Å², with an electrode strained by up to 1%. Polarised downwards: Its polarisation reversed. The film is reconstructed at both faces, which can move a barrier by several tenths of an eV. It has doubts on spin and carriers that may spill into the film in r²SCAN+rVV10. ", "r²SCAN+rVV10": 0.85}]}, {"quantity": "the downward polarisation in the film's middle, as a share of the bulk's at the same strain, after relaxing from the downward state", "methods_and_checks": ["Each is a shorted, periodic stack at 0 K, relaxed in r²SCAN+rVV10 in VASP from one domain, with interfaces that the learned potential PET-MAD proposed. The other methods are single points on that structure. The electrodes are strained onto the film, by amounts and in cells that can differ between members. An alloy is one ordered arrangement. A stack with an electrode of pure Fe, Co or Ni has collinear spin, and any other has no spin, even if it's magnetic. The barriers' changes on switching also miss our mark. Eight are a mean of 0.7 eV (130%) from measured ones, which is worse than guessing no change. SrRuO₃'s screening length on BaTiO₃ is 2.1 and 3.4 times two measured ones. An electrode twice as thick moved two stacks' changes by 0.05 eV (14 and 10%). Faces of nearly the same energy can have very different barriers, and the search can miss a lower one. Between HfO₂, Hf₀.₅Zr₀.₅O₂ and ZrO₂ on one electrode, beyond the usual shift between those films, 30% of the barriers differed by over 0.25 eV (14% of their mean), and the worst by 2.5 eV, which can reverse the change on switching. So such a difference may come from the face that was found, and not from the film or electrode."], "members": [{"member": "BaTiO₃", "note": "Its cell has 16 Å², with an electrode strained by up to 1%. Polarised downwards: Its polarisation reversed. It has doubts on spin and a band edge that may pin a lower method.", "r²SCAN+rVV10": -1.01}, {"member": "PbTiO₃", "note": "Its cell has 15 Å², with an electrode strained by up to 1%. Polarised downwards: Its polarisation reversed. The film is reconstructed at both faces, which can move a barrier by several tenths of an eV. It has doubts on spin and carriers that may spill into the film in r²SCAN+rVV10. ", "r²SCAN+rVV10": -0.85}]}]}